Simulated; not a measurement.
{"formula": "RbLiCe2S4", "space_group": "Cmcm", "property": "Bader charges", "method": {"name": "r²SCAN+rVV10, with Bader's analysis of the density", "program": "our DFT code", "known_error": "In our tests on over 100 crystals, our DFT code's and VASP's mean charges of an element differed by 0.01 e in the median, and by about 0.3 e at most, in perchlorates, where our DFT code's match a calculation with all the electrons."}, "notes": ["Sites are numbered by element in the order of the structure's list, and are given only where an element's atoms differ by 0.05 e or more.", "A Bader charge is not an oxidation state: in a salt it's usually smaller, and in an alloy it also counts how the atoms share the space.", "Our own script averages the atoms' charges, and gives any maximum of the density on a bond between two like atoms of a non-metal or metalloid to those atoms.", "The remaining notes are on the crystal's structure and ground state.", "r²SCAN leaves the 4f electron of trivalent Ce at the Fermi level, which can make an insulator a metal. A partly filled 4f shell has several states in r²SCAN, and a calculation can end in one that is up to 0.1 eV per atom above the lowest.", "Beside the open 4f shell of trivalent Ce, Eu or Yb, the gap in r²SCAN+rVV10 usually opens at the 4f levels, and was 4 to 8 times too narrow in our tests on five oxides.", "r²SCAN+rVV10 can choose the wrong magnetic order, or give one to a crystal that really has none."], "caution": "Some of these results are doubtful; see the notes after them.", "values": {"mean_charges_e": null}, "structure": {"cell": {"a": 4.199, "b": 13.987, "c": 14.279}, "sites": [["Rb", "4c", 0, 0.1064, 0.25], ["Li", "4c", 0, 0.8331, 0.25], ["Ce", "8f", 0, 0.3665, 0.0598], ["S", "4a", 0, 0, 0], ["S", "4c", 0, 0.4205, 0.25], ["S", "8f", 0, 0.2599, 0.6092]], "relaxed_in": "r²SCAN+rVV10", "starting_structure": "a calculated one from the Alexandria database"}, "ground_state": {"method": "r²SCAN+rVV10", "program": "our DFT code", "energy_above_hull_meV_per_atom": 0, "magnetic_order": "antiferromagnetic", "kind_of_order_is_decided_in_this_method": false}, "notes_on_the_results": {"notes": ["A run for this analysis departs from the ground state's: the energy differs by over 25 meV per atom. So one of the two isn't converged, or they are in different states. For that reason its figures, which follow, don't count as the crystal's values.", "Bader charges, in e, as each element's mean: Rb +0.82, Li +0.87, Ce +1.88 and S −1.36.", "Where an element's atoms differ, their charges by site are: S1 −1.35, S2 −1.41 and S3 −1.34.", "The atoms' regions have mean volumes, in Å³, of: Rb 27.7, Li 3.4, Ce 20.6 and S 34.3.", "The remaining notes are on the crystal's structure and ground state.", "The magnetic order is undecided, since the states that were compared may fill their orbitals differently."]}, "run_times": {"this_property": ["Our DFT code, r²SCAN+rVV10 single point with Bader charges (32 atoms, 24 k-points, spin-polarised): 2.5 min on 16 vCPUs (Intel Xeon)."]}}